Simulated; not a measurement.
{"subject": "A step of wet etching: the Si–O bond of Si(OH)₃–OSiH₃, attacked in water by HF, with 6 further water molecules", "context": "The cluster is a free molecule that stands for one site of SiO₂, with no lattice to hold it. The etchant is met in dilute HF. Clusters and etchants are crossed systematically, so this needn't be a workable etch, and one step's rate isn't a film's etch rate.", "cluster_smiles": "O[Si:1](O)(O)[O:2][SiH3]", "etchant_smiles": "[FH:3]", "numbered_atoms": "1 is the centre, 2 leaves it, and 3 or an atom like it attacks. Protons on N, O, S and halogens are free to move, so the names are of the starting forms.", "total_charge": 0, "method": {"search": "A learned potential (OrbMol-v2), with a correction for the solvent that we fitted to DFT, searched at random for the complexes, intermediates and saddles, with protons passing directly or by way of the other molecules. It kept only paths on which the named etchant breaks the named bond, though a water may bind the centre too, and which leave the cluster's other bonds whole. So an attack by another of the molecules, on another bond or on a capping group may be faster. Most of that search ran on a quicker network that we taught to copy the potential, which then refined the lowest. All structures are closed shells, so no path by way of radicals, or of the solid's own electrons and holes, was searched.", "structures_and_vibrations": "B3LYP-D4 in PySCF, in a C-PCM continuum of water with SMD's radii (but at least 2 Å for metals), then converged the lowest candidates, followed each saddle downhill to both its ends by relaxations in short steps, and gave the vibrations, by differences of its forces. Its basis is def2-SVP on H to F, and def2-TZVP on heavier atoms without the main groups' f functions, with diffuse functions on N, chalcogens and halogens. Every structure, vibration and energy here is from DFT or beyond. ", "energies": "Final energies are single points by PySCF, in the def2-TZVPD basis with density fitting, in SMD's continuum of water at 25 °C, with SMD18's radii for Br and I and at least 2 Å for each metal. Elements past Kr have def2's scalar-relativistic core potentials, and there is no other relativity, no spin–orbit coupling and no counterpoise correction. The second continuum is C-PCM, with 1.2 times the van der Waals radii (1.32 Å for H, and at least 2.4 Å for metals) and no surface tensions. The values in a vacuum are on the same structures. There most ions with two or more negative charges don't bind their last electrons, which only the basis holds in. CCSD(T) is a composite estimate of its basis limit in a vacuum, with ωB97M-V's solvation energy added: Hartree–Fock in quadruple zeta, MP2's correlation extrapolated from triple and quadruple zeta (both by PySCF), and Psi4's DLPNO-CCSD(T) less its local MP2 in triple zeta, with its normal cut-offs, but for a tight one on pairs and looser ones on triples. The bases are jun-cc-pV(n+d)Z for H, B to F and Al to Cl, cc-pwCVnZ for the d block, and aug-cc-pwCVnZ less its highest diffuse shell for the heavier p block, with core potentials from Cu on. The d block's outer cores and the heavier p block's d shells are correlated, and other cores are frozen. On 14 small reactions of ours, the local approximation was 0.014 eV (0.6% of their mean size) from canonical CCSD(T) on average, and at most 0.04 eV (3%), and bound every complex a little too weakly.", "charges_and_bond_orders": "Charges, Wiberg's bond orders (both in intrinsic atomic orbitals) and frontier levels are ωB97M-V's in SMD. Atoms are numbered by their lines in that point's own structure, and angles are in degrees.", "free_energies": "A free energy adds to each method's energy the zero-point and thermal terms of a rigid rotor and harmonic oscillator, with Grimme's free-rotor entropy for soft modes, at 1 mol/L. Each state is the lowest arrangement that was found for it, with no symmetry number or entropy of conformers, so values are for one bond. Changes of conformer and of hydrogen bonds, the moves of protons away from an intermediate's centre or within the reactants' and products' complexes, and a metal's uptake of water are all taken to be fast.", "barriers_and_rates": "The barrier is the largest rise in free energy along the path, from the separate reactants, their complex, or any intermediate that is reached before that rise's top. B3LYP-D4, with estimated thermal terms, judges which minima off the path are so reached. But where such a minimum seemed deep enough to raise the barrier, and its way in lay within about 30 kJ/mol of that top, ωB97M-V at 25 °C settles it for all methods. Every method's barrier is along the path that is lowest by ωB97M-V, which needn't be its own lowest. Rates are Eyring's, with no tunnelling or recrossing. The continuum is that of pure water at 25 °C at every temperature, which is a rough stand-in for a hot or concentrated bath, and its own entropy is counted in the energy. Bringing molecules together costs a gas's entropy here, so a barrier from the separate reactants probably grows too fast with temperature, by roughly 15 kJ/mol in 100 K, and these rates give no reliable activation energy."}, "known_errors": "These calculations missed their check against measurements, in every method. On 31 measured rates of molecules in water, ωB97M-V's barriers are 13 kJ/mol (17%) off on average, which is over a hundredfold in rate. It orders 49 of 53 clearly different pairs of molecules' rates rightly, but its differences are about as far off as the measured ones are large. Against 19 etch rates of Si, Ge and their compounds, each taken as one site's barrier, it's 27 kJ/mol (30%) off, and orders only 16 of 21 clear pairs rightly, so it doesn't predict selectivities. Its 22 activation energies are 30 kJ/mol (51%) too low on average. No molecule tested an oxidation, fluoride's attack on Si, or any bond of Si or Ge but Si–O, and nothing tested HfO₂, ZrO₂, a low-k film or any III–V compound but AlN. For Si–O bonds, ωB97M-V's barriers are 13 kJ/mol (19%) too high on average for four methylsiloxanes with H₃O⁺ and OH⁻, but 30 (30%) too low against six etch rates of silica. In our own tests, three new searches in place of the one, with an earlier and less thorough way of following them up, moved 102 barriers by 4 kJ/mol (6%) on average, 13 of them by over 10, and by at most 26. Converging and vibrating the structures again in a triple-zeta basis on every atom moved 21 smaller cases' barriers by 1.2 kJ/mol (1.4%) on average, and by at most 4. The forces leave out the grid's response. Adding it, on a finer grid, moved 34 structures' free energies by 0.3 kJ/mol on average (0.4% of a typical barrier), and by at most 3.", "separate_reactants": {"about": "The zero of every level is the cluster alone at 1 mol/L, and the etchant together with its waters at 1 mol/L, each in the continuum.", "cluster": {"centre": "Si2", "centre's_charge": 1.97, "centre's_neighbours": [{"atoms": "Si2–O5", "group": "O(Si), which leaves", "length_ang": 1.618, "bond_order": 0.72, "charge": -1.03, "hydrogen_bonds_accepted": 0}, {"atoms": "Si2–O1", "group": "OH", "length_ang": 1.633, "bond_order": 0.75, "charge": -0.91, "hydrogen_bonds_accepted": 0, "angle_from_the_leaving_atom": 112}, {"atoms": "Si2–O3", "group": "OH", "length_ang": 1.638, "bond_order": 0.75, "charge": -0.92, "hydrogen_bonds_accepted": 0, "angle_from_the_leaving_atom": 105}, {"atoms": "Si2–O4", "group": "OH", "length_ang": 1.633, "bond_order": 0.75, "charge": -0.91, "hydrogen_bonds_accepted": 0, "angle_from_the_leaving_atom": 112}], "highest_filled_eV": -11.136, "lowest_empty_eV": 0.59}, "etchant_with_its_waters": {"molecules": "HF + 6 H₂O", "highest_filled_eV": -11.589}}, "mechanism": "associative: the centre takes a new group, and the bond breaks afterwards", "lowest_path_found": [{"point": "the reactants' complex", "molecules": "Si₂H₆O₄ + F⁻ + H₃O⁺ + 5 H₂O", "free_energy_at_25_C_kJ_per_mol": {"ωB97M-V": 19.5, "PBE0-D3(BJ)": 12.5, "r²SCAN-D4": 7.0, "LC-ωPBE-D3(BJ)": 21.6, "ωB97M-V in C-PCM": 24.6}, "energy_without_thermal_terms_by_ωB97M-V_kJ_per_mol": -58.1, "centre": "Si2", "centre's_charge": 1.93, "centre's_neighbours": [{"atoms": "Si2–O5", "group": "O(Si), which leaves", "length_ang": 1.626, "bond_order": 0.72, "charge": -1.02, "hydrogen_bonds_accepted": 0}, {"atoms": "Si2–O1", "group": "OH", "length_ang": 1.639, "bond_order": 0.74, "charge": -0.92, "hydrogen_bonds_accepted": 1, "angle_from_the_leaving_atom": 109}, {"atoms": "Si2–O3", "group": "OH", "length_ang": 1.639, "bond_order": 0.74, "charge": -0.91, "hydrogen_bonds_accepted": 1, "angle_from_the_leaving_atom": 111}, {"atoms": "Si2–O4", "group": "OH", "length_ang": 1.625, "bond_order": 0.78, "charge": -0.93, "hydrogen_bonds_accepted": 0, "angle_from_the_leaving_atom": 105}]}, {"point": "saddle 1", "what": "Between the two ends of its descents, Si2–F7 forms.", "unstable_mode_per_cm": "155i", "that_mode_mostly_changes": ["Si2–F7"], "free_energy_at_25_C_kJ_per_mol": {"ωB97M-V": 56.1, "PBE0-D3(BJ)": 59.6, "r²SCAN-D4": 47.7, "LC-ωPBE-D3(BJ)": 63.4, "ωB97M-V in C-PCM": 67.7}, "energy_without_thermal_terms_by_ωB97M-V_kJ_per_mol": -28.2, "centre": "Si2", "centre's_charge": 1.9, "centre's_neighbours": [{"atoms": "Si2–O5", "group": "O(Si), which leaves", "length_ang": 1.678, "bond_order": 0.62, "charge": -1.02, "hydrogen_bonds_accepted": 1}, {"atoms": "Si2–O1", "group": "OH", "length_ang": 1.662, "bond_order": 0.7, "charge": -0.88, "hydrogen_bonds_accepted": 1, "angle_from_the_leaving_atom": 97}, {"atoms": "Si2–O3", "group": "OH", "length_ang": 1.638, "bond_order": 0.77, "charge": -0.91, "hydrogen_bonds_accepted": 0, "angle_from_the_leaving_atom": 99}, {"atoms": "Si2–O4", "group": "OH", "length_ang": 1.663, "bond_order": 0.7, "charge": -0.87, "hydrogen_bonds_accepted": 1, "angle_from_the_leaving_atom": 97}, {"atoms": "Si2–F7", "group": "F", "length_ang": 2.188, "bond_order": 0.23, "charge": -0.66, "hydrogen_bonds_accepted": 2, "angle_from_the_leaving_atom": 174}]}, {"point": "intermediate 1", "what": "an adduct", "molecules": "Si₂H₆O₄F⁻ + H₃O⁺ + 5 H₂O", "free_energy_at_25_C_kJ_per_mol": {"ωB97M-V": 38.6, "PBE0-D3(BJ)": 40.6, "r²SCAN-D4": 30.9, "LC-ωPBE-D3(BJ)": 43.9, "ωB97M-V in C-PCM": 45.8}, "energy_without_thermal_terms_by_ωB97M-V_kJ_per_mol": -47.2, "centre": "Si2", "centre's_charge": 1.91, "centre's_neighbours": [{"atoms": "Si2–O5", "group": "O(Si), which leaves", "length_ang": 1.755, "bond_order": 0.53, "charge": -1.02, "hydrogen_bonds_accepted": 1}, {"atoms": "Si2–O1", "group": "OH", "length_ang": 1.678, "bond_order": 0.7, "charge": -0.91, "hydrogen_bonds_accepted": 0, "angle_from_the_leaving_atom": 91}, {"atoms": "Si2–O3", "group": "OH", "length_ang": 1.708, "bond_order": 0.63, "charge": -0.85, "hydrogen_bonds_accepted": 1, "angle_from_the_leaving_atom": 90}, {"atoms": "Si2–O4", "group": "OH", "length_ang": 1.677, "bond_order": 0.68, "charge": -0.9, "hydrogen_bonds_accepted": 1, "angle_from_the_leaving_atom": 93}, {"atoms": "Si2–F7", "group": "F", "length_ang": 1.742, "bond_order": 0.48, "charge": -0.66, "hydrogen_bonds_accepted": 0, "angle_from_the_leaving_atom": 178}]}, {"point": "saddle 2", "what": "Between the two ends of its descents, H31 moves from O10 to O5.", "unstable_mode_per_cm": "450i", "that_mode_mostly_changes": ["O10–H31", "O5–H31"], "free_energy_at_25_C_kJ_per_mol": {"ωB97M-V": 39.1, "PBE0-D3(BJ)": 41.8, "r²SCAN-D4": 33.9, "LC-ωPBE-D3(BJ)": 44.2, "ωB97M-V in C-PCM": 41.5}, "energy_without_thermal_terms_by_ωB97M-V_kJ_per_mol": -38.0, "centre": "Si2", "centre's_charge": 1.91, "centre's_neighbours": [{"atoms": "Si2–O5", "group": "OH(Si), which leaves", "length_ang": 1.867, "bond_order": 0.41, "charge": -0.9, "hydrogen_bonds_accepted": 0}, {"atoms": "Si2–O1", "group": "OH", "length_ang": 1.667, "bond_order": 0.7, "charge": -0.9, "hydrogen_bonds_accepted": 0, "angle_from_the_leaving_atom": 86}, {"atoms": "Si2–O3", "group": "OH", "length_ang": 1.684, "bond_order": 0.67, "charge": -0.89, "hydrogen_bonds_accepted": 1, "angle_from_the_leaving_atom": 87}, {"atoms": "Si2–O4", "group": "OH", "length_ang": 1.66, "bond_order": 0.71, "charge": -0.91, "hydrogen_bonds_accepted": 1, "angle_from_the_leaving_atom": 91}, {"atoms": "Si2–F7", "group": "F", "length_ang": 1.709, "bond_order": 0.51, "charge": -0.65, "hydrogen_bonds_accepted": 0, "angle_from_the_leaving_atom": 177}], "other_changing_bonds": [{"atoms": "O5–H31", "length_ang": 1.165, "bond_order": 0.46}, {"atoms": "O10–H31", "length_ang": 1.258, "bond_order": 0.38}]}, {"point": "intermediate 2", "what": "an adduct", "molecules": "Si₂H₇O₄F + 6 H₂O", "free_energy_at_25_C_kJ_per_mol": {"ωB97M-V": 38.8, "PBE0-D3(BJ)": 44.3, "r²SCAN-D4": 37.4, "LC-ωPBE-D3(BJ)": 45.9, "ωB97M-V in C-PCM": 39.4}, "energy_without_thermal_terms_by_ωB97M-V_kJ_per_mol": -42.7, "centre": "Si2", "centre's_charge": 1.92, "centre's_neighbours": [{"atoms": "Si2–O5", "group": "OH(Si), which leaves", "length_ang": 1.911, "bond_order": 0.38, "charge": -0.86, "hydrogen_bonds_accepted": 0}, {"atoms": "Si2–O1", "group": "OH", "length_ang": 1.662, "bond_order": 0.7, "charge": -0.9, "hydrogen_bonds_accepted": 0, "angle_from_the_leaving_atom": 84}, {"atoms": "Si2–O3", "group": "OH", "length_ang": 1.677, "bond_order": 0.68, "charge": -0.88, "hydrogen_bonds_accepted": 1, "angle_from_the_leaving_atom": 87}, {"atoms": "Si2–O4", "group": "OH", "length_ang": 1.651, "bond_order": 0.72, "charge": -0.9, "hydrogen_bonds_accepted": 1, "angle_from_the_leaving_atom": 91}, {"atoms": "Si2–F7", "group": "F", "length_ang": 1.696, "bond_order": 0.52, "charge": -0.64, "hydrogen_bonds_accepted": 0, "angle_from_the_leaving_atom": 177}]}, {"point": "saddle 3", "what": "Between the two ends of its descents, Si2–O5 breaks.", "unstable_mode_per_cm": "115i", "that_mode_mostly_changes": ["Si2–O5"], "free_energy_at_25_C_kJ_per_mol": {"ωB97M-V": 37.0, "PBE0-D3(BJ)": 46.9, "r²SCAN-D4": 39.2, "LC-ωPBE-D3(BJ)": 47.8, "ωB97M-V in C-PCM": 39.7}, "energy_without_thermal_terms_by_ωB97M-V_kJ_per_mol": -39.6, "note": "By ωB97M-V, with the thermal terms, it lies under a neighbouring minimum, and so is no barrier from that side.", "centre": "Si2", "centre's_charge": 1.94, "centre's_neighbours": [{"atoms": "Si2–O5", "group": "OH(Si), which leaves", "length_ang": 2.195, "bond_order": 0.23, "charge": -0.86, "hydrogen_bonds_accepted": 0}, {"atoms": "Si2–O1", "group": "OH", "length_ang": 1.651, "bond_order": 0.72, "charge": -0.9, "hydrogen_bonds_accepted": 0, "angle_from_the_leaving_atom": 79}, {"atoms": "Si2–O3", "group": "OH", "length_ang": 1.641, "bond_order": 0.74, "charge": -0.9, "hydrogen_bonds_accepted": 1, "angle_from_the_leaving_atom": 86}, {"atoms": "Si2–O4", "group": "OH", "length_ang": 1.639, "bond_order": 0.74, "charge": -0.9, "hydrogen_bonds_accepted": 1, "angle_from_the_leaving_atom": 86}, {"atoms": "Si2–F7", "group": "F", "length_ang": 1.656, "bond_order": 0.55, "charge": -0.63, "hydrogen_bonds_accepted": 0, "angle_from_the_leaving_atom": 177}]}, {"point": "the products' complex", "molecules": "SiH₃O₃F + SiH₄O + 6 H₂O", "free_energy_at_25_C_kJ_per_mol": {"ωB97M-V": 10.7, "PBE0-D3(BJ)": 9.7, "r²SCAN-D4": 7.1, "LC-ωPBE-D3(BJ)": 18.0, "ωB97M-V in C-PCM": 13.0}, "energy_without_thermal_terms_by_ωB97M-V_kJ_per_mol": -59.5, "centre": "Si2", "centre's_charge": 1.99, "centre's_neighbours": [{"atoms": "Si2–O5", "group": "OH(Si), which leaves", "length_ang": 3.631, "bond_order": 0, "charge": -0.89, "hydrogen_bonds_accepted": 1}, {"atoms": "Si2–O1", "group": "OH", "length_ang": 1.628, "bond_order": 0.76, "charge": -0.92, "hydrogen_bonds_accepted": 1}, {"atoms": "Si2–O3", "group": "OH", "length_ang": 1.61, "bond_order": 0.81, "charge": -0.94, "hydrogen_bonds_accepted": 0}, {"atoms": "Si2–O4", "group": "OH", "length_ang": 1.63, "bond_order": 0.75, "charge": -0.91, "hydrogen_bonds_accepted": 1}, {"atoms": "Si2–F7", "group": "F", "length_ang": 1.612, "bond_order": 0.61, "charge": -0.59, "hydrogen_bonds_accepted": 0}]}], "barrier": {"at_25_C_kJ_per_mol": {"ωB97M-V": 56.1, "PBE0-D3(BJ)": 59.6, "r²SCAN-D4": 47.7, "LC-ωPBE-D3(BJ)": 63.4, "ωB97M-V in C-PCM": 67.7}, "range_over_the_methods_kJ_per_mol": 20.0, "that_range_as_percent_of_ωB97M-V's_barrier": 36, "by_ωB97M-V_it_runs": "from the separate reactants to saddle 1", "its_parts_by_ωB97M-V_kJ_per_mol": {"energy_in_a_vacuum": -38.7, "the_continuum": 10.5, "zero_point_energy": 22.3, "thermal_enthalpy": -6.1, "minus_T_times_entropy": 68.1}, "the_same_rise_by_the_structures'_B3LYP-D4_kJ_per_mol": 60.7}, "rates": [{"celsius": 25, "barrier_by_ωB97M-V_kJ_per_mol": 56.1, "log10_of_the_rate_per_second_with_1_mol_per_L_of_etchant": {"ωB97M-V": 3.0, "PBE0-D3(BJ)": 2.3, "r²SCAN-D4": 4.4, "LC-ωPBE-D3(BJ)": 1.7, "ωB97M-V in C-PCM": 0.9}, "log10_of_the_dilute_rate_constant_from_the_separate_reactants_by_ωB97M-V_L_per_mol_s": 3.0}, {"celsius": 80, "barrier_by_ωB97M-V_kJ_per_mol": 68.4, "log10_of_the_rate_per_second_with_1_mol_per_L_of_etchant": {"ωB97M-V": 2.8, "PBE0-D3(BJ)": 2.2, "r²SCAN-D4": 4.0, "LC-ωPBE-D3(BJ)": 1.7, "ωB97M-V in C-PCM": 1.0}}], "net_reaction": {"about": "That bond's reaction with the neutral reagent, between separate molecules in the continuum with no explicit water, each at 1 mol/L but for water, which is pure. Against eight measured equilibria, ωB97M-V's net reactions are 28 kJ/mol (109%) too favourable for the four in which HF replaces a borate's OH, and 6 (47%) off on average for the rest. Against the NBS tables (Wagman et al., J. Phys. Chem. Ref. Data 11, Suppl. 2, 1982), ωB97M-V in SMD hydrates a lone HF 14 kJ/mol (43%) too weakly, and a water 4 kJ/mol (16%) too strongly, which by itself makes the side with HF too high.", "smiles": "F + O[Si](O)(O)O[SiH3] >> O[SiH3] + O[Si](O)(O)F", "free_energy_at_25_C_kJ_per_mol": {"ωB97M-V": -29.5, "PBE0-D3(BJ)": -27.8, "r²SCAN-D4": -32.4, "LC-ωPBE-D3(BJ)": -26.5, "CCSD(T)": -28.0, "ωB97M-V in C-PCM": -26.4}, "energy_without_thermal_terms_by_ωB97M-V_kJ_per_mol": -22.8}, "other_saddles_or_held_points": {"about": "These are the structures' own B3LYP-D4 energies, with no thermal terms, above the reactants' complex. None is on the paths above.", "list": [{"between": ["intermediate 1", "an adduct"], "is_a_saddle": true, "energy_kJ_per_mol": 41.4, "changing_bonds_ang": ["O–H 1.17", "O–H 1.25"]}, {"between": ["the reactants' complex", "an adduct"], "is_a_saddle": true, "energy_kJ_per_mol": 72.2, "changing_bonds_ang": ["O–H 1.52", "Si–F 2.30", "O–H 1.03"]}]}, "starts_in_the_search": 10109, "series": ["Si–OSiH₃, with OH or F on the centre, in which what changes is the number of F groups on the centre", "Si–OSiH₃, with OH or OSiH₃ on the centre, in which what changes is the number of OSiH₃ groups on the centre", "Si(OH)₂–OSiH₃, with OH or O⁻ on the centre, in which what changes is the number of O⁻ groups on the centre", "Si(OH)₃ bound to another Si through O, in which what changes is the group that leaves", "Si–OSiH₃, with OH or CH₃ on the centre, in which what changes is the number of CH₃ groups on the centre", "Si–OSiH₃, with OH or H on the centre, in which what changes is the number of H groups on the centre", "Si–OSiH₃, with OH or NH₂ on the centre, in which what changes is the number of NH₂ groups on the centre", "Si(OH)₃ bound to SiH₃ through a bridge, in which what changes is the bridge", "Si(OH)₃–OSiH₃ with each etchant"], "structures_ang": {"the separate cluster": ["O -1.291 1.929 0.038", "Si -0.788 0.436 0.470", "O 0.247 0.451 1.739", "O -2.203 -0.311 0.795", "O 0.019 -0.307 -0.720", "Si 1.414 -0.958 -1.309", "H -0.630 2.605 -0.171", "H -0.037 0.858 2.571", "H -2.192 -1.245 1.052", "H 2.207 0.100 -1.977", "H 2.203 -1.549 -0.201", "H 1.050 -2.008 -2.287"], "the reactants' complex": ["O 0.972 0.391 -0.791", "Si 1.157 0.602 0.824", "O -0.116 1.434 1.435", "O 1.300 -0.810 1.616", "O 2.559 1.382 1.089", "Si 3.728 2.390 0.525", "F -1.212 1.167 -1.898", "O -1.280 3.186 -0.201", "O 1.184 -2.122 -1.874", "O -1.273 -2.775 -1.037", "O -2.373 -0.191 1.667", "O -2.602 -0.530 -0.876", "O -0.830 -2.488 1.653", "H 0.138 0.712 -1.244", "H -0.506 2.173 0.885", "H 0.538 -1.442 1.635", "H 4.974 2.118 1.278", "H 3.318 3.800 0.735", "H 3.955 2.154 -0.922", "H -2.012 0.218 -1.344", "H -1.312 2.532 -0.945", "H -0.715 3.908 -0.516", "H 1.192 -1.198 -1.525", "H 1.300 -2.032 -2.833", "H -0.372 -2.606 -1.434", "H -1.649 -3.535 -1.507", "H -1.941 -1.054 1.861", "H -1.630 0.453 1.710", "H -2.128 -1.415 -1.010", "H -2.566 -0.356 0.137", "H -1.009 -2.770 0.723", "H -0.789 -3.297 2.185"], "saddle 1": ["O -0.601 -0.961 -1.168", "Si -0.881 -0.610 0.432", "O -2.280 -1.152 1.090", "O -0.190 0.743 1.107", "O 0.182 -1.733 1.085", "Si -0.011 -3.129 1.939", "F -2.097 0.947 -0.508", "O -0.590 2.488 -1.993", "O 1.869 1.808 -1.724", "O 1.965 -0.695 -2.117", "O 2.905 -1.204 0.427", "O 2.371 1.567 0.811", "O -4.500 0.328 0.262", "H -1.147 -0.424 -1.764", "H -3.124 -0.694 0.883", "H -0.677 1.549 0.869", "H -0.874 -4.088 1.206", "H -0.602 -2.862 3.272", "H 1.337 -3.719 2.113", "H 1.924 0.792 -1.963", "H -0.748 3.414 -1.751", "H -1.204 1.949 -1.425", "H 2.109 1.844 -0.737", "H 0.882 2.094 -1.811", "H 1.029 -0.903 -1.884", "H 2.451 -0.961 -1.296", "H 2.980 -0.258 0.665", "H 1.994 -1.434 0.707", "H 2.618 2.302 1.393", "H 1.455 1.290 1.071", "H -4.842 0.941 0.930", "H -3.705 0.774 -0.121"], "intermediate 1": ["O -1.396 1.748 2.703", "Si -0.300 1.165 1.575", "O 0.360 2.217 0.402", "O 0.238 -0.422 1.637", "O -1.610 0.772 0.475", "Si -3.218 1.072 0.541", "F 1.023 1.604 2.619", "O 2.380 -1.283 0.254", "O 0.557 -2.617 -1.297", "O -0.896 -0.359 -1.925", "O 3.088 0.348 -1.785", "O -1.264 -2.585 0.779", "O 0.805 1.500 -2.017", "H -0.984 2.095 3.507", "H 1.159 2.662 0.723", "H -0.391 -1.098 1.291", "H -3.885 0.359 1.662", "H -3.525 2.522 0.652", "H -3.806 0.573 -0.730", "H -0.404 -1.201 -1.776", "H 1.669 -0.920 0.849", "H 3.019 -1.727 0.830", "H 1.337 -2.263 -0.804", "H 0.889 -3.310 -1.887", "H 0.128 0.710 -2.101", "H -2.148 -2.398 0.429", "H 2.932 -0.232 -0.995", "H 3.791 0.963 -1.525", "H 0.621 1.852 -1.071", "H -0.707 -2.753 -0.014", "H -1.202 -0.070 -1.029", "H 1.740 1.076 -1.969"], "saddle 2": ["O 0.045 2.598 2.378", "Si 0.782 1.322 1.601", "O 2.035 1.589 0.508", "O 0.196 -0.224 1.747", "O -0.402 1.680 0.203", "Si -1.577 2.874 0.155", "F 1.891 1.075 2.876", "O -0.086 -3.806 -0.803", "O 1.703 -2.178 0.437", "O -0.231 0.356 -1.818", "O -2.304 -0.957 0.988", "O -1.735 -1.828 -1.546", "O 2.357 -0.233 -1.503", "H 0.393 2.804 3.257", "H 2.902 1.574 0.941", "H -0.711 -0.413 1.397", "H -2.588 2.679 1.215", "H -0.983 4.226 0.230", "H -2.225 2.702 -1.168", "H -0.794 -0.467 -1.759", "H 0.601 -3.249 -0.346", "H 0.388 -4.257 -1.519", "H 2.065 -1.632 -0.292", "H 1.177 -1.534 0.964", "H 0.715 0.057 -1.873", "H -1.162 -2.625 -1.361", "H -2.978 -0.261 0.994", "H -2.238 -1.250 0.049", "H 2.376 0.493 -0.832", "H -2.364 -2.088 -2.236", "H -0.321 1.022 -0.755", "H 3.071 -0.048 -2.132"], "intermediate 2": ["O -0.572 2.786 1.838", "Si 0.278 1.431 1.386", "O 1.604 1.575 0.371", "O -0.307 -0.077 1.712", "O -0.804 1.537 -0.186", "Si -2.042 2.651 -0.476", "F 1.245 1.431 2.780", "O 2.284 -0.147 -1.648", "O 1.684 -2.685 -0.591", "O -0.386 0.013 -2.123", "O -2.385 -1.320 0.543", "O -0.886 -2.571 -1.366", "O 1.394 -2.172 2.105", "H -0.350 3.153 2.705", "H 2.437 1.641 0.863", "H -1.083 -0.439 1.210", "H -3.101 2.528 0.544", "H -1.511 4.026 -0.555", "H -2.578 2.250 -1.797", "H -0.676 -0.913 -1.933", "H 3.036 0.181 -2.163", "H 2.126 0.514 -0.931", "H 2.002 -1.836 -0.970", "H 1.648 -2.526 0.383", "H 0.599 -0.050 -2.166", "H 0.060 -2.722 -1.086", "H -3.023 -0.754 0.083", "H -1.936 -1.833 -0.171", "H 2.192 -1.839 2.542", "H -1.126 -3.300 -1.957", "H -0.617 0.856 -0.977", "H 0.794 -1.388 2.033"], "saddle 3": ["O -0.244 1.912 2.542", "Si 0.542 0.659 1.809", "O 1.663 0.995 0.660", "O -0.156 -0.824 1.814", "O -0.954 1.175 0.288", "Si -1.984 2.492 0.349", "F 1.640 0.328 3.003", "O 3.460 -1.003 -0.018", "O 1.400 -2.797 0.528", "O -0.740 -0.037 -2.055", "O -0.487 -2.638 -1.388", "O 1.333 1.778 -1.898", "O -2.328 -1.737 0.485", "H 0.085 2.162 3.418", "H 1.426 1.344 -0.238", "H -0.991 -1.008 1.312", "H -2.941 2.345 1.465", "H -1.223 3.754 0.474", "H -2.722 2.491 -0.938", "H -1.513 0.061 -2.631", "H 3.655 -0.888 -0.961", "H 2.884 -0.238 0.216", "H 2.188 -2.262 0.273", "H 0.887 -2.185 1.102", "H -0.621 -1.012 -1.914", "H 0.963 2.664 -2.028", "H -0.498 -3.392 -1.996", "H 0.275 -2.782 -0.761", "H -1.817 -2.137 -0.256", "H 0.608 1.160 -2.142", "H -0.909 0.678 -0.582", "H -2.879 -1.057 0.068"], "the products' complex": ["O 1.610 -0.937 -0.668", "Si 1.920 0.582 -1.165", "O 2.690 1.515 -0.102", "O 0.582 1.337 -1.708", "O -0.439 -1.183 0.958", "Si -0.577 -1.726 2.516", "F 2.931 0.394 -2.406", "O -0.441 2.044 2.665", "O -1.142 -0.335 -2.922", "O 0.431 -2.526 -2.677", "O -2.453 -0.339 -0.539", "O 2.147 1.312 2.453", "O -1.407 2.185 0.130", "H 0.865 -1.064 -0.011", "H 2.489 1.427 0.881", "H -0.064 0.792 -2.235", "H 0.734 -1.495 3.164", "H -1.648 -0.989 3.230", "H -0.891 -3.178 2.546", "H 1.048 -2.723 -3.398", "H -0.806 2.115 1.744", "H -0.532 2.931 3.043", "H -1.510 -0.166 -3.803", "H -0.624 -1.180 -2.985", "H 0.975 -2.091 -1.985", "H 2.209 0.397 2.767", "H -3.319 -0.776 -0.526", "H -2.124 -0.389 -1.471", "H -0.650 2.046 -0.477", "H 1.191 1.566 2.566", "H -1.249 -0.926 0.430", "H -1.947 1.380 -0.014"]}, "run_times": ["search by a learned potential (OrbMol-v2) plus a model of solvation (32 atoms): 652 s on 32 vCPUs (AMD EPYC).", "convergence of saddles, with the descents to their ends, by B3LYP-D4 in C-PCM water, in PySCF, 5 runs (32 atoms): 510 to 821 s each on 16 vCPUs (AMD EPYC).", "relaxation of the lowest candidates by B3LYP-D4 in C-PCM water, in PySCF, 4 runs (32 atoms): 497 to 763 s each on 16 vCPUs (AMD EPYC, Intel Xeon).", "vibrations by B3LYP-D4 in C-PCM water, in PySCF, 7 runs (32 atoms): 739 to 1,054 s each on 32 vCPUs (AMD EPYC).", "def2-TZVPD single points in PySCF, in four functionals in SMD water, and in ωB97M-V also in C-PCM and a vacuum, 8 runs (32 atoms): 777 to 1,166 s each on 8 vCPUs (AMD EPYC, Intel Xeon).", "search by a learned potential (OrbMol-v2) plus a model of solvation, 2 runs (12 to 20 atoms): 74 to 680 s each on 16 vCPUs (AMD EPYC, Intel Xeon).", "relaxation of the lowest candidates by B3LYP-D4 in C-PCM water, in PySCF, 5 runs (2 to 20 atoms): 12 to 271 s each on 4 vCPUs (AMD EPYC, Intel Xeon).", "vibrations by B3LYP-D4 in C-PCM water, in PySCF, 4 runs (2 to 12 atoms): 7 to 177 s each on 4 vCPUs (AMD EPYC).", "vibrations by B3LYP-D4 in C-PCM water, in PySCF (20 atoms): 299 s on 16 vCPUs (Intel Xeon).", "search by a learned potential (OrbMol-v2) plus a model of solvation, 3 runs (2 to 8 atoms): 11 to 142 s each on 4 vCPUs (AMD EPYC).", "def2-TZVPD single points in PySCF, in four functionals in SMD water, and in ωB97M-V also in C-PCM and a vacuum, 5 runs (2 to 20 atoms): 11 to 288 s each on 4 vCPUs (AMD EPYC)."]}